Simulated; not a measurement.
{"formula": "Sr2Bi2Se5", "space_group": "P-3m1", "property": "dielectric response", "method": {"name": "r²SCAN perturbation theory for the field, and r²SCAN+rVV10 finite displacements for the vibrations, at 0 K", "program": "dft", "known_error": "In our tests of r²SCAN on salts of Pb or Bi, without spin–orbit coupling, the static permittivity was typically 17% from the measured one and up to 68% (12 crystals), and no electronic permittivity under 10 was compared with a measurement."}, "notes": ["The indices and the reflectance, at normal incidence, hold well below the gap and above the vibrations, and the polarisability is by Clausius and Mossotti's relation. A single permittivity is a mean over directions, and the single index and the reflectance follow from the mean electronic permittivity. The principal indices are listed lowest first, and the birefringence is their spread.", "Tensors have x along a and y in the plane of a and b, and a Born tensor is that of the atom at its site's listed position, with a row for each direction of the field. An element's sites are numbered in the structure's order.", "The listed frequencies are harmonic, at Γ and transverse, with each degenerate set given once. Stability away from Γ wasn't calculated.", "The remaining notes are on the crystal's structure and ground state.", "The ground state's two gaps alone don't show whether spin–orbit coupling has inverted the bands.", "Without spin–orbit coupling, the gap in r²SCAN+rVV10 of a compound of Pb, Bi or Po can be far wider than the real one, as it is in PbTe and Bi₂Te₃.", "With spin–orbit coupling a gap in r²SCAN+rVV10 is usually too narrow, unless the bands are inverted, so it needn't be nearer the real one than the gap without."], "caution": "Some of these results are doubtful; see the notes after them.", "values": {"static_permittivity": 30.7, "electronic_permittivity": 9.04, "ionic_permittivity": 21.6, "refractive_index": 3.01, "principal_refractive_indices": [2.629, 3.179, 3.179], "birefringence": 0.549, "reflectance_below_the_gap": 0.251, "electronic_polarisability_Å3_per_formula_unit": 46.4, "static_permittivity_tensor": [[40.2, 0, 0], [0, 40.2, 0], [0, 0, 11.5]], "electronic_permittivity_tensor": [[10.1, 0, 0], [0, 10.1, 0], [0, 0, 6.91]], "born_charges_e": [{"site": "Sr", "mean": 2.57, "tensor": [[2.22, 0, 0], [0, 2.22, 0], [0, 0, 3.26]]}, {"site": "Bi", "mean": 4.53, "tensor": [[5.9, 0, 0], [0, 5.9, 0], [0, 0, 1.81]]}, {"site": "Se1", "mean": -2.73, "tensor": [[-2.41, 0, 0], [0, -2.41, 0], [0, 0, -3.36]]}, {"site": "Se2", "mean": -2.44, "tensor": [[-3.39, 0, 0], [0, -3.39, 0], [0, 0, -0.53]]}, {"site": "Se3", "mean": -3.3, "tensor": [[-3.52, 0, 0], [0, -3.52, 0], [0, 0, -2.86]]}], "infrared_active_frequencies_cm-1": [43, 80, 103, 132, 147, 151, 162, 184], "permittivity_that_each_adds": [10.9, 0.04, 6.79, 1.35, 1.03, 0.77, 0.39, 0.32], "other_optical_frequencies_cm-1": [25, 44, 75, 122, 130, 142, 172, 195], "highest_polar_longitudinal_frequency_cm-1": 212}, "structure": {"cell": {"a": 4.27, "c": 16.909}, "sites": [["Sr", "2d", "1/3", "2/3", 0.1094], ["Bi", "2c", 0, 0, 0.3316], ["Se", "1a", 0, 0, 0], ["Se", "2d", "1/3", "2/3", 0.4189], ["Se", "2d", "1/3", "2/3", 0.7819]], "relaxed_in": "r²SCAN+rVV10", "starting_structure": "a calculated one, made by putting other elements into a structure from the Materials Project or the Crystallography Open Database and relaxing it with the learned potential PET-OMat"}, "ground_state": {"method": "r²SCAN+rVV10", "program": "dft", "energy_above_hull_meV_per_atom": 36, "magnetic_order": "none"}, "notes_on_the_results": {"notes": ["The least direct gap is only 0.96 eV in r²SCAN+rVV10, whose gaps are usually too narrow, and spin–orbit coupling is left out, so the electronic permittivity and the figures that follow from it may be far off.", "Of the 21.6 that the ions add to the mean permittivity, 10.9 comes from the vibration at 43 cm⁻¹ (kinetic energy 42% Bi, 30% Sr and 28% Se) and 6.79 from that at 103 cm⁻¹ (83% Se and 11% Bi). The polar vibrations' mean frequency, weighted by what each adds and taken over inverse squares, is 56 cm⁻¹.", "The lowest optical vibration's kinetic energy is 78% Bi and 20% Se, and the highest one's 53% Sr and 44% Se.", "Spin–orbit coupling more than halves the gap in r²SCAN+rVV10, so these values, which leave it out, may be far off.", "The structure's symmetry forbids piezoelectricity."]}, "run_times": {"this_property": ["r²SCAN+rVV10 finite-difference Γ-point phonons with their ground state (9 atoms, 144 k-points): 77 s on 16 vCPUs (Intel Xeon).", "r²SCAN DFPT permittivity and Born charges with their ground state (9 atoms, 144 k-points, further k-points of its own for the field's response): 67 s on 4 vCPUs (AMD EPYC 9R45).", "Together these used 25 vCPU-minutes."]}}